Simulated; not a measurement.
{"what": "The least recoil energy that knocks Pt off a surface, as in sputtering and in the ion step of plasma atomic layer etching", "surface": "bare Pt(111)", "kick": "It's given to the Pt atom, 25° from the outward normal, towards one azimuth that was drawn at random from those with no atom straight ahead.", "series": "Other records change the material, its ending, the modifier, its coverage, the kicked atoms or the angle.", "method": "Born–Oppenheimer molecular dynamics in plane-wave PAW DFT, with r²SCAN in VASP, a cutoff of 400 eV and no dipole correction. It has a shifted 2×2 mesh, Gaussian smearing of 0.2 eV, whose free energy it follows, and the PAW file Pt.", "search": "The kicked atoms are given one common velocity, and the rest start still, at 0 K. Velocity Verlet moves them on VASP's forces, with no thermostat and a time step that keeps each move under about 0.1 Å. As bonds stretch, the electrons are solved again from spin-polarised starts, and a lower state is taken. A trial near the threshold then goes back to about where that state became the lower. The energy that it still gains is added to the outward motion of the kicked atoms and their ligands. A trial ends once the leading atom has turned back, or has come clear, with whatever it carries, by 2.5 Å more than the covalent radii's sum and at least 4 Å, or by 0.8 Å less once it's over the whole slab and pulled by under 0.2 eV/Å. One that does neither in 1.6 ps or 700 steps, or that nears the slab's next image, counts as not leaving. One that is clear counts as leaving if it has energy to spare. That is its kinetic energy along the normal, less the binding that remains and the numerical drift of the total energy, of which a hot molecule, or one with atoms that weren't kicked, is charged only its rise's share. The binding comes from the slab and the fragment calculated apart, each neutral and as it stands. Kicks are tried until one that takes it off and one that doesn't lie within 6%. That assumes that a stronger kick never does less, which can fail where the atom runs into others or can take them with it. Where that seemed likely, a weaker kick was tried too.", "limits": "This is one site and one direction, and counts only the first flight. What leaves is taken to be neutral, and the electrons stay in their lowest state that was found. Their total spin is free to change, which a real flight may be too quick for, and would then cost more. There are no vibrations, which would spread the threshold, and no spin–orbit coupling, which would lower it for a heavy open-shell atom. It isn't the ion energy at which sputtering begins, since an ion passes on only part of its energy, and that has to be turned outwards.", "check_against_measurements": "Three thresholds in r²SCAN were checked against electron-beam damage. A threshold's largest part is the energy to free an atom, which was checked by 24 elements' cohesive energies, without zero-point or spin–orbit terms. In r²SCAN those are a mean of 0.36 eV (6%) off, and the differences between elements 0.51 eV (25%), of which 94% have the right sign. The three thresholds meet the marks that were set beforehand, but those differences miss theirs, of 20%, so a comparison between elemental solids is rough. Pt's own cohesive energy is 5.72 eV, 2.1% under the measured one (Kittel, 2005).", "slab": "Pt₆₀, over 80 Å². The slab was cut from the bulk crystal, with 5 atomic layers. The lowest 2 are held at the bulk's places. Its lattice is r²SCAN+rVV10's, from our DFT code. Its free atoms were relaxed in r²SCAN in VASP, to a largest force of 0.03 eV/Å. The relaxation was local, and in this one cell, so it can miss a reconstruction of the real face.", "threshold_in_r²SCAN": {"eV": 10.1, "between_eV": [9.972, 10.52], "found": "where the spare energy vanishes, by interpolation", "the_Pt_leaves_just_above_it_as": "Pt", "ratio_to_the_frozen_removal_energy": 1.43, "note": "After a kick of 9.972 eV, Pt comes clear, but too slowly along the normal to get away. It then still has 2.0 eV of sideways motion, and wasn't followed further, so it might bounce off, and a kick under this threshold remove it in the end."}, "doubts": ["Some of these results are doubtful; see the notes after them."], "the_kicked_atoms": {"about": "In r²SCAN, before the kick. Bonds are judged by distance, up to 1.25 times the covalent radii's sum, but none is counted between a compound's cations, and only one for an H on a non-metal. Bader's charges scatter by about 0.1 e between like atoms.", "kicked_mass_Da": 195.1, "depth_of_the_Pt_under_the_highest_atom_Å": 0.0, "bonds_to_the_rest_Å": {"Pt–Pt": [2.77, 2.77, 2.77, 2.78, 2.78, 2.78, 2.8, 2.8, 2.81]}, "Bader_charges_e": {"the_kicked_Pt": -0.05, "mean_of_the_atoms_that_hold_it": {"Pt": -0.02}}, "the_slab's_moment_μB": 21.93}, "frozen_removal_energy": {"about": "The energy to take the kicked atoms far away with every atom frozen, theirs and the slab's, as single points on the r²SCAN structure. The slab and the free atoms are each neutral, and each the lowest that a few starting spins led to. The other methods start from r²SCAN's electronic states, and only rVV10 has long-range dispersion. Nothing relaxes, so it's more than a desorption energy.", "eV": {"r²SCAN": 7.06, "r²SCAN+rVV10": 7.49, "PBEsol": 7.94, "RPBE": 5.87}, "the_methods": "agree that it costs energy", "spread_eV": 2.07, "spread_%_of_r²SCAN's": 29.4, "moments_in_r²SCAN_μB": {"free Pt": 2, "the slab that is left": 20.34}, "note": "The slab that is left has 0.0 μB in PBEsol and 0.0 μB in RPBE."}, "trials_in_r²SCAN": [{"kick_eV": 9.972, "outcome": "Pt comes clear, but would fall back", "after_fs": 460, "steps_calculated": 98, "highest_rise_Å": 4.73, "kinetic_energy_along_the_normal_eV": 0.02, "binding_that_remains_eV": 0.12, "spare_eV": -0.12, "drift_of_the_total_energy_%_of_the_kick": 0.2}, {"kick_eV": 10.52, "outcome": "Pt leaves", "after_fs": 291, "steps_calculated": 73, "highest_rise_Å": 4.71, "kinetic_energy_along_the_normal_eV": 0.57, "binding_that_remains_eV": 0.15, "spare_eV": 0.4, "drift_of_the_total_energy_%_of_the_kick": 0.2}, {"kick_eV": 11.23, "outcome": "Pt leaves", "after_fs": 260, "steps_calculated": 71, "highest_rise_Å": 4.88, "kinetic_energy_along_the_normal_eV": 1.26, "binding_that_remains_eV": 0.11, "spare_eV": 1.15, "drift_of_the_total_energy_%_of_the_kick": 0.0}], "the_slowest_flight_that_left": {"about": "In r²SCAN, after the kick of 10.52 eV. The rise, the kinetic energy and the pull are along the normal, for the centre of mass of the kicked atoms with any ligands that hung on them, less any that have broken away. Their moment is that within the PAW spheres, which hold only part of it.", "columns": ["fs", "rise_Å", "kinetic_energy_eV", "the_cell's_potential_energy_eV", "pull_back_eV_per_Å", "moment_μB"], "rows": [[19.34, 0.56, 8.13, 0.71, 1.3, 0.19], [37.03, 1.05, 7.47, 1.59, 1.48, 0.22], [55.63, 1.54, 6.59, 2.46, 2.15, 0.34], [75.39, 2.02, 5.37, 3.43, 2.85, 0.48], [100.47, 2.56, 3.81, 4.59, 2.85, 0.84], [128.18, 3.04, 2.54, 5.52, 2.35, 1.01], [163.2, 3.53, 1.55, 6.32, 1.7, 1.3], [206.59, 4.01, 0.94, 6.96, 0.92, 1.46], [263.84, 4.5, 0.63, 7.38, 0.38, 1.52]], "hardest_pull_eV_per_Å": 3.06, "at_a_rise_of_Å": 2.33, "as_Pt_comes_clear": {"angle_from_the_normal_deg": 63, "kinetic_energy_of_its_sideways_motion_eV": 2.22, "kinetic_energy_of_the_slab_eV": 0.33, "largest_move_of_an_atom_of_the_slab_Å": 0.5}}, "least_energy_of_a_particle_that_could_give_the_kick": {"about": "By the kinematics of one elastic head-on collision, from the r²SCAN threshold. They hold only for one direct hit from behind the atom, as by an electron that has crossed a thin foil, and aren't thresholds for a plasma's ions.", "an_ion_eV": {"He": 128.0, "Ne": 29.7, "Ar": 17.9, "Kr": 12.0, "Xe": 10.5}, "an_electron_keV": 575.0}, "tests_of_the_method": {"The frozen removal energy in r²SCAN on a shifted 4×4 mesh": {"eV": 7.08, "difference_eV": 0.02, "difference_%": 0.3}}, "structure": {"about": "In Å, with atoms counted from 0.", "cell": [[9.615, 0.0, 0.0], [-4.807, 8.327, 0.0], [0.0, 0.0, 23.1]], "symbols": ["Pt", "Pt", "Pt", "Pt", "Pt", "Pt", "Pt", "Pt", "Pt", "Pt", "Pt", "Pt", "Pt", "Pt", "Pt", "Pt", "Pt", "Pt", "Pt", "Pt", "Pt", "Pt", "Pt", "Pt", "Pt", "Pt", "Pt", "Pt", "Pt", "Pt", "Pt", "Pt", "Pt", "Pt", "Pt", "Pt", "Pt", "Pt", "Pt", "Pt", "Pt", "Pt", "Pt", "Pt", "Pt", "Pt", "Pt", "Pt", "Pt", "Pt", "Pt", "Pt", "Pt", "Pt", "Pt", "Pt", "Pt", "Pt", "Pt", "Pt"], "positions": [[-1.602, 2.776, 2.0], [-1.602, 5.551, 2.0], [-4.006, 6.939, 2.0], [0.801, 1.388, 2.0], [0.801, 4.163, 2.0], [3.205, 0.0, 2.0], [3.205, 2.776, 2.0], [3.205, 5.551, 2.0], [0.801, 6.939, 2.0], [5.609, 1.388, 2.0], [5.609, 4.163, 2.0], [8.012, 0.0, 2.0], [-0.801, 1.388, 4.266], [-0.801, 4.163, 4.266], [-3.205, 5.551, 4.266], [1.602, 0.0, 4.266], [1.602, 2.776, 4.266], [-0.801, 6.939, 4.266], [4.006, 1.388, 4.266], [4.006, 4.163, 4.266], [1.602, 5.551, 4.266], [6.41, 0.0, 4.266], [6.41, 2.776, 4.266], [4.006, 6.939, 4.266], [-0.003, -0.007, 6.526], [-0.003, 2.768, 6.526], [-2.406, 4.156, 6.525], [-2.407, 6.933, 6.525], [2.401, 1.381, 6.526], [-0.003, 5.544, 6.525], [4.804, -0.007, 6.525], [4.805, 2.769, 6.525], [2.401, 4.157, 6.525], [2.4, 6.932, 6.525], [7.208, 1.38, 6.526], [4.805, 5.545, 6.526], [-4.015, 6.918, 8.79], [0.793, 1.367, 8.79], [-1.611, 2.755, 8.789], [-1.611, 5.531, 8.789], [3.196, -0.02, 8.79], [0.792, 4.143, 8.789], [0.792, 6.919, 8.789], [5.6, 1.368, 8.789], [3.196, 2.755, 8.789], [3.196, 5.531, 8.789], [8.004, -0.02, 8.79], [5.6, 4.143, 8.788], [-3.201, 5.545, 11.09], [1.606, -0.006, 11.09], [-0.798, 1.382, 11.09], [-0.798, 4.157, 11.089], [-0.798, 6.933, 11.09], [1.606, 2.77, 11.089], [1.606, 5.546, 11.089], [6.413, -0.006, 11.09], [4.01, 1.382, 11.089], [4.01, 4.158, 11.089], [4.01, 6.934, 11.09], [6.414, 2.77, 11.089]], "held_atoms": [0, 1, 2, 3, 4, 5, 6, 7, 8, 9, 10, 11, 12, 13, 14, 15, 16, 17, 18, 19, 20, 21, 22, 23], "kicked_atoms": [48], "direction_of_the_kick": [0.263, 0.331, 0.906], "moves_of_over_0.2_Å_by_the_end_of_the_trial_at_10.52_eV": {"Pt 36": [0.05, -0.01, 0.29], "Pt 39": [-0.02, 0.06, 0.33], "Pt 40": [0.02, 0.0, 0.25], "Pt 48": [2.52, 3.21, 4.71], "Pt 49": [0.03, 0.02, 0.26], "Pt 52": [-0.01, 0.04, 0.5]}}, "notes_on_the_results": {"doubts": ["r²SCAN gives this metal's slab magnetic moments, which the real one probably lacks."]}, "run_times": ["r²SCAN relaxation in VASP (60 atoms): 1,438 s on 32 vCPUs (AMD EPYC).", "single point in VASP (r²SCAN), 7 runs (59 to 60 atoms): 767 to 2,357 s each on 32 vCPUs (AMD EPYC, Intel Xeon).", "single points of a free atom or molecule in VASP, in several spin states (r²SCAN) (1 atoms): 563 s on 16 vCPUs (AMD EPYC).", "a leg of a r²SCAN trajectory in VASP, 16 runs (60 atoms): 1,945 to 9,143 s each on 32 vCPUs (AMD EPYC, Intel Xeon).", "single points in VASP (r²SCAN, r²SCAN+rVV10, PBEsol, RPBE), 2 runs (59 to 60 atoms): 1,488 to 1,770 s each on 32 vCPUs (AMD EPYC).", "single points of a free atom or molecule in VASP, in several spin states (r²SCAN, r²SCAN+rVV10, PBEsol, RPBE) (1 atoms): 856 s on 16 vCPUs (AMD EPYC).", "r²SCAN single point in VASP, with Bader's charges by critic2 (60 atoms): 595 s on 32 vCPUs (AMD EPYC)."]}